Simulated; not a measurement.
{"formula": "Y2ZnMnO6", "space_group": "P2_1/c", "property": "dielectric response", "method": {"name": "r²SCAN+U (U = 1.7 eV on Mn) finite displacements for the vibrations and the Born charges, by forces and Berry phases, and HSE06 perturbation theory for the electronic permittivity, at 0 K, in its magnetic order", "program": "dft", "known_error": "In our tests of this method on magnetic insulators in which HSE06 gave a value, most of them with a U, the electronic permittivity was typically 5% from the measured one (12 crystals, whose mean errors reached 10%), and the static one typically 7% (15, many measured at room temperature, whose mean errors reached 21%)."}, "notes": ["Perturbation theory here doesn't take r²SCAN with spin, so the electronic permittivity is HSE06's, on the same structure.", "The indices and the reflectance, at normal incidence, hold well below the gap and above the vibrations, and the polarisability is by Clausius and Mossotti's relation. A single permittivity is a mean over directions, and the single index and the reflectance follow from the mean electronic permittivity. The principal indices are listed lowest first, and the birefringence is their spread.", "Tensors have x along a and y in the plane of a and b, and a Born tensor is that of the atom at its site's listed position, with a row for each direction of the field. An element's sites are numbered in the structure's order.", "The listed frequencies are harmonic, at Γ and transverse, with each degenerate set given once. Stability away from Γ wasn't calculated.", "The remaining notes are on the crystal's structure and ground state.", "In our tests on oxides, the gap in r²SCAN with a U missed measured ones by 0.5 eV on average, and was about as often too wide as too narrow.", "r²SCAN+U can choose the wrong magnetic order, or give one to a crystal that really has none."], "structure": {"cell": {"a": 5.246, "b": 5.579, "c": 9.141, "beta": 124.71}, "sites": [["Y", "4e", 0.2298, 0.0713, 0.7487], ["Zn", "2a", 0, 0, 0], ["Mn", "2d", 0.5, 0, 0.5], ["O", "4e", 0.1518, 0.184, 0.4478], ["O", "4e", 0.2627, 0.7095, 0.4416], ["O", "4e", 0.3685, 0.0381, 0.2599]], "relaxed_in": "r²SCAN+U (U = 1.7 eV on Mn)", "starting_structure": "a calculated one from the Alexandria database"}, "values": {"static_permittivity": 19.2, "electronic_permittivity": 4.95, "ionic_permittivity": 14.3, "refractive_index": 2.23, "principal_refractive_indices": [2.196, 2.231, 2.248], "birefringence": 0.052, "reflectance_below_the_gap": 0.144, "electronic_polarisability_Å3_per_formula_unit": 14.9, "static_permittivity_tensor": [[20.3, 0, -0.5], [0, 18.2, 0], [-0.5, 0, 19.2]], "electronic_permittivity_tensor": [[4.95, 0, 0.06], [0, 5.05, 0], [0.06, 0, 4.85]], "born_charges_e": [{"site": "Y", "mean": 3.88, "tensor": [[4.01, 0.22, 0.23], [0.25, 3.98, 0.12], [-0.11, 0.42, 3.67]]}, {"site": "Zn", "mean": 2.77, "tensor": [[2.67, 0.23, -0.27], [-0.2, 2.9, 0.04], [0.29, 0.1, 2.73]]}, {"site": "Mn", "mean": 3.92, "tensor": [[3.88, 0.31, 0.29], [0, 3.98, -0.15], [-0.19, -0.07, 3.9]]}, {"site": "O1", "mean": -2.39, "tensor": [[-2.83, 0.45, -0.2], [0.56, -2.36, 0.18], [-0.19, -0.03, -2.0]]}, {"site": "O2", "mean": -2.43, "tensor": [[-2.17, -0.62, -0.42], [-0.45, -3.16, -0.55], [-0.29, -0.41, -1.96]]}, {"site": "O3", "mean": -2.41, "tensor": [[-2.29, 0.27, 0.38], [0.37, -1.89, 0.26], [0.53, 0.25, -3.03]]}], "infrared_active_frequencies_cm-1": [104, 127, 137, 159, 165, 177, 180, 189, 209, 220, 238, 244, 257, 277, 282, 318, 345, 359, 381, 396, 410, 427, 436, 451, 473, 484, 522, 525, 539, 556, 557, 572, 599], "permittivity_that_each_adds": [0.01, 0.12, 0.01, 0.1, 0.39, 0.04, 1.19, 0.68, 0.04, 3.34, 0.73, 1.76, 1.36, 0.02, 0.51, 0.0, 0.0, 0.0, 0.09, 0.08, 0.07, 0.68, 0.91, 0.83, 0.23, 0.25, 0.01, 0.06, 0.2, 0.01, 0.3, 0.24, 0.01], "other_optical_frequencies_cm-1": [140, 144, 170, 178, 185, 218, 264, 274, 302, 303, 330, 349, 418, 420, 445, 462, 469, 504, 510, 516, 549, 611, 644, 661], "highest_polar_longitudinal_frequency_cm-1": 693}, "ground_state": {"method": "r²SCAN+U", "program": "dft", "energy_above_hull_meV_per_atom": 0, "magnetic_order": "ferromagnetic"}, "notes_on_the_results": {"notes": ["Of the 14.3 that the ions add to the mean permittivity, 3.34 comes from the vibration at 220 cm⁻¹ (kinetic energy 43% O, 28% Zn, 17% Y and 12% Mn), 1.76 from that at 244 cm⁻¹ (45% Zn, 30% O and 18% Mn) and 1.36 from that at 257 cm⁻¹ (50% O, 24% Y and 19% Mn). The lowest vibration that adds 0.1 or more is at 127 cm⁻¹ (48% Y and 44% Zn), and adds 0.12. The polar vibrations' mean frequency, weighted by what each adds and taken over inverse squares, is 243 cm⁻¹.", "The lowest optical vibration's kinetic energy is 66% Y and 17% O, and the highest one's 100% O.", "The structure's symmetry forbids piezoelectricity.", "For comparison, the crystal was relaxed again and calculated wholly in PBEsol, with a U of 3.9 eV on Mn. Its volume there is 1.0% smaller. Its gap on the k-mesh is then 2.01 eV. That gives a mean electronic permittivity of 6.11 and a static one of 20.4, with the lowest vibration at 99 cm⁻¹. That relaxation, and any run in PBEsol with phonons or Berry phases, count in this record's times, but not in its values."]}, "run_times": {"this_property": ["r²SCAN+U finite-difference Γ-point phonons with their ground state (20 atoms, 72 k-points, spin-polarised): 5.8 min on 16 vCPUs (Intel Xeon).", "r²SCAN+U single point with Berry-phase polarisation, 31 runs (20 atoms, 144 k-points, spin-polarised): 16 to 83 s each on 16 vCPUs, summing to 23 min.", "HSE06 single point (20 atoms, 24 k-points, spin-polarised): 45 s on 16 vCPUs (Intel Xeon).", "HSE06 DFPT permittivity and Born charges with their ground state (20 atoms, 24 k-points, further k-points of its own for the field's response, spin-polarised): 5.9 min on 32 vCPUs (Intel Xeon).", "PBEsol+U single point (20 atoms, 48 k-points, spin-polarised): 14 s on 4 vCPUs (AMD EPYC).", "PBEsol+U single point (20 atoms, 200 k-points, spin-polarised): 15 s on 16 vCPUs (AMD EPYC).", "PBEsol+U relaxation (20 atoms, 48 k-points, spin-polarised, 6 steps): 12 s on 16 vCPUs (AMD EPYC).", "PBEsol+U single point with band energies, 2 runs (20 atoms, 200 k-points, spin-polarised): 23 s (bands at 48 k-points) and 29 s (bands at 116 k-points) on 16 vCPUs (AMD EPYC).", "PBEsol+U DFPT Γ-point phonons, permittivity and Born charges with their ground state (20 atoms, 72 k-points, further k-points of its own for the field's response, spin-polarised): 2.4 min on 16 vCPUs (Intel Xeon).", "Together these used 12 vCPU-hours."]}}